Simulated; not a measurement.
{"formula": "InAlP2", "space_group": "I-42d", "property": "point defect", "of": {"defect": "C on P's site"}, "method": {"name": "r²SCAN supercell at one k-point, searched from several starting structures in PBEsol, corrected for its size, and set against HSE06's band edges", "program": "VASP 6.6.1, with our DFT code for the band edges and the permittivity, and pydefect 0.10.1 for the correction", "known_error": "Twenty-four acceptors' levels were 0.26 eV from measured ones on average, and mostly too deep; formation energies were 0.5 eV off for Schottky and Frenkel pairs, nearly all in halides, and a like calculation of neutral oxygen vacancies was 0.8 eV off."}, "notes": ["Charges from +3 to −1 were calculated, in a supercell of 48 atoms whose images lie 10.6 Å apart. There, at one mean-value k-point, away from Γ, VASP relaxed 15 defect structures with PBEsol, and then, with r²SCAN, the best at each charge that the defect held. A relaxation stops, often at its first step in the second functional, once it is predicted to gain under 4 meV more in the first or 8 meV in the second, and that gain is counted. One that runs out of steps may have up to 50 meV left. The size correction (after Kumagai and Oba) uses a static permittivity of 10.9 to 11.1 by axis.", "Only the nearest neighbours are listed, so longer bonds may be left out.", "The remaining notes are on the crystal's structure and ground state.", "The gap in r²SCAN is typically 20 to 30% too narrow, by our tests."], "caution": "Some of these results are doubtful; see the notes after them.", "structure": {"cell": {"a": 5.691, "c": 11.327}, "sites": [["In", "4a", 0, 0, 0], ["Al", "4b", 0, 0, 0.5], ["P", "8d", 0.2773, 0.25, 0.125]], "relaxed_in": "r²SCAN", "starting_structure": "a calculated one from the Alexandria database"}, "values": {"host_band_gap_eV": 2.36, "stable_charges": [0, -1], "transition_levels": [{"charges": "0/-1", "above_valence_band_eV": 0.05, "below_conduction_band_eV": 2.3, "kind": "shallow acceptor"}], "formation_energy_with_fermi_level_at_valence_band_top_eV": {"+1": 3.22, "0": 2.93, "-1": 2.99}, "formation_energy_with_fermi_level_in_mid_gap_eV": 1.81, "growth_for_these_energies": {"favours_the_defect": "most", "chemical_potentials_from_elements_at_0_K_eV": {"C": 0.0, "P": -0.76}, "in_equilibrium_with": ["elemental C", "elemental In", "solid AlP from the Materials Project"]}}, "ground_state": {"method": "r²SCAN", "program": "our DFT code", "energy_above_hull_meV_per_atom": 0, "magnetic_order": "none"}, "notes_on_the_results": {"notes": ["Aligned by the mean electrostatic potential, HSE06's valence-band top lies 0.28 eV below r²SCAN's, and its conduction-band bottom 0.07 eV above r²SCAN's, whose gap is 2.00 eV with the supercell's settings. Unless it is said below, a deep level stays put while those edges move, so its depth changes by that edge's shift.", "The level (0/−1) is shallow: no deeper state of its hole was found by a search that began in PBEsol, and a hydrogen-like model with a calculated band mass of 0.48 free-electron masses binds it by roughly 0.054 eV. No positive state was found to be stable in the gap (though the crossing (+1/−1) lies only 0.12 eV inside the valence band).", "At a charge of −1, it has 2 Al at 1.99 Å and 2 In at 2.25 Å, where P had 2 Al at 2.37 Å and 2 In at 2.55 Å.", "At a charge of +1 it or the atoms near it can rearrange, but the best such structure that was found misses being stable by 0.28 eV where it comes nearest: it has 1 P at 1.94 Å, 2 Al at 2.01 Å and 1 In at 2.27 Å, where P had 2 Al at 2.37 Å and 2 In at 2.55 Å (of which 1 In is now 3.97 Å away), and lies 1.0 Å off the site, and one P atom has moved 1.0 Å towards the defect's site.", "With the Fermi level at the valence-band top, the formation energy is 3.90 eV at a charge of +3 and 3.29 eV at +2. By these runs those charges are never stable, and in a larger cell the defect may not keep them."]}, "run_times": {"this_property": ["Our DFT code, r²SCAN single point (8 atoms, 75 k-points): 5 s on 4 vCPUs (AMD EPYC).", "Our DFT code, HSE06 single point with band energies (8 atoms, 75 k-points, bands at 3 k-points): 38 s on 16 vCPUs (AMD EPYC).", "Our DFT code, r²SCAN single point with band energies (8 atoms, 5×5×5 k-mesh, bands at 4 k-points): 6 s on 4 vCPUs (AMD EPYC).", "Our DFT code, r²SCAN DFPT Γ-point phonons, permittivity and Born charges with their ground state (8 atoms, 75 k-points, 7×7×7 k-mesh for the density and further k-points of its own for the field's response): 26 s on 16 vCPUs (AMD EPYC).", "pydefect, finite-size charge corrections, 16 runs: 1 to 3 s each on 4 vCPUs (AMD EPYC), summing to 32 s.", "Its runs, timed or not, include those on the perfect crystal, and any on an element, but not those behind its hull of competing phases."]}}